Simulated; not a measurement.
{"material": "amorphous SiO₂/largely crystalline HfO₂ with an oxide layer of 50% Nb and 50% Sc, at 10.9×10¹⁴ cations/cm²", "family": "thinner and thicker dipole layers between amorphous silica and largely crystalline hafnia", "design": {"dopant": "Nb", "codopant": "Sc", "share": 50, "cations": 12}, "added_cations_1e14_per_cm2": {"Nb": 5.44, "Sc": 5.44}, "method": "Learned potentials made this structure. NEP89 quenched the two films, and PET-MAD relaxed them, and then, with every mass set to 25 u, melted the middle of the stack at 5000 K, held it at 3200 K for 4.5 ps, cooled it to 1400 K in 9 ps and then to 100 K, and relaxed it. r²SCAN at 500 eV (PAW, Γ point, dipole correction) then relaxed it for up to 12 steps, towards 0.12 eV/Å. Atoms tagged 0 stayed where the potentials put them, and those tagged 2 moved as one body. The undoped stacks' and crystalline oxides' values were calculated beforehand in the DFT code, with the same PAW files. A threshold shift is the vacuum step of a blank, which is the same stack with a layer of HfO₂, less this stack's. The blank's layer has as many cations as this one. What HSE06 adds to the blank is taken from a blank with eight. No cell was tested for whether bonds still join the silica to the hafnia.", "check_against_measurements": "At this dose the method failed its check. With La, Al and Y, mean shifts from the blank were 0.37 V off, where predicting no shift gives 0.29, though the three came out in the measured order. From the stack with no layer, which wasn't the check's zero, they were 0.20 V off. The measured values were interpolated or scaled from other doses, and the other elements and quantities are unchecked at this one. No measured shift was compared for Nb. Measured with Sc alone, in other stacks: −0.05 V for a whole film of its oxide, with fixed charge taken out (Adachi et al., ECS Transactions 11(4), 157, 2007).", "limits": "There is no silicon channel, gate metal or fixed charge, and the layer was put at the interface by hand. The potentials have no explicit long-range electrostatics. PET-MAD's energies favour large dipoles more than r²SCAN's do, so it probably exaggerates differences between layers. The slab's free faces can set its gap. The melt's height is fixed by an assumed volume for each oxide, which the added thickness mostly repeats.", "note": "This is one small glass. Its step scatters from glass to glass by 0.6 to 1.2 V, depending on the layer, so only the mean of many is a prediction. A state's shares are as the DFT code divides it among the atoms, and another division would give other shares.", "zero_of_the_shifts": "The blank only adds HfO₂ to HfO₂, which should shift nothing, yet its vacuum step lies 0.41 ± 0.05 V from that of the stack with no layer, for an unknown cause. So the zero of these shifts is unsure by about that much, and those from the blank were mostly more negative than the measured ones. This layer's mean shift is negative from the blank and positive from the stack with no layer, so the calculation doesn't show which way it moves a threshold.", "threshold_shift_of_all_cells_V": {"mean": -0.199, "standard_error": 0.065, "cells": 128, "mean_from_the_stack_with_no_layer": 0.211}, "r2SCAN": {"vacuum_step_hafnia_less_silica_eV": -1.427, "slab_gap_eV": 2.885, "highest_filled_state_shares": {"Si": 0.01, "O": 0.93, "Hf": 0.02, "Nb": 0.02, "Sc": 0.03}, "lowest_empty_state_shares": {"Si": 0.0, "O": 0.29, "Hf": 0.06, "Nb": 0.64, "Sc": 0.0}, "threshold_shift_V": -0.425, "largest_force_left_eV_per_angstrom": 0.098, "dopants": {"Nb": {"effective_coordination_number": 5.06, "oxygen_bond_angstrom": 1.952, "share_of_its_oxygens_on_Si": 0.11, "share_of_its_oxygens_on_Hf": 0.67}, "Sc": {"effective_coordination_number": 4.36, "oxygen_bond_angstrom": 2.024, "share_of_its_oxygens_on_Si": 0.67, "share_of_its_oxygens_on_Hf": 0.25}}, "Si_O_Si_bridges": 38, "oxygens_on_one_Si": 20, "O_O_bonds": 0}, "structure_from_the_learned_potentials": {"cell_angstrom": [10.5, 10.5, 30.0], "elements": "Si O O O O O O Si O Si O O Si O Si Si O O O O O O O Si O Si Si Si O Si O O Si O Si O O O Si Si O O O O O O Si Si O O O O O O Si Si O O O O O Si Si O O O O Si O Si O Si Hf O O Hf O O Hf Hf Hf O O Hf O O Hf O O O O O O Hf Hf O O Hf O O O O O O O O Hf O O Hf O O Hf Hf O O Hf O O O O O O Hf O Hf O O O Hf O O O Hf Hf Hf Hf O O O O O Hf Hf Nb O Nb O Sc O O O O O O Sc O O O O Nb Sc O Sc O O O O O O O O Sc O O Nb Nb Nb Sc O", "tags": "111010101010111010011001010101100011111010010110000111001101001101000001211112221112221121212212111211121112221221221211222121111212212121212222111111111111111111111111111111111111", "positions_angstrom": [[6.364, 4.078, 12.278], [3.819, 8.683, 13.371], [7.632, 4.237, 17.467], [4.388, 4.452, 5.905], [9.332, 0.552, 13.519], [7.135, 4.186, 5.838], [2.474, 4.404, 10.847], [8.097, 5.47, 6.214], [5.142, 4.216, 11.189], [2.338, 1.19, 5.65], [6.37, 1.433, 9.633], [5.652, 2.505, 7.283], [5.533, 7.17, 9.489], [6.97, 6.311, 9.782], [0.437, 1.12, 16.378], [0.326, 8.301, 8.275], [9.552, 8.741, 9.262], [5.387, 7.601, 7.883], [7.51, 8.94, 6.816], [6.397, 7.887, 13.616], [2.921, 9.969, 10.852], [2.685, 3.723, 7.618], [7.8, 0.941, 7.407], [1.413, 3.173, 10.969], [9.202, 10.196, 5.261], [7.619, 2.106, 10.451], [0.176, 9.542, 5.592], [1.601, 9.051, 10.743], [9.549, 5.746, 5.513], [3.396, 1.024, 10.947], [0.305, 9.992, 11.117], [5.148, 8.707, 5.621], [6.307, 1.23, 8.055], [0.181, 9.492, 7.207], [5.195, 0.281, 16.744], [7.338, 5.301, 12.424], [8.72, 0.879, 10.436], [4.214, 6.275, 9.935], [7.378, 4.961, 8.943], [5.132, 10.328, 5.878], [1.063, 1.802, 15.027], [1.743, 5.409, 5.678], [5.978, 4.854, 8.119], [1.644, 7.795, 11.766], [0.517, 6.892, 7.485], [3.411, 1.71, 9.438], [3.86, 5.234, 11.131], [0.481, 6.482, 5.911], [0.49, 7.967, 5.125], [2.345, 2.781, 5.192], [3.814, 0.568, 5.332], [5.568, 8.408, 10.51], [1.604, 8.448, 9.245], [0.195, 3.233, 11.998], [2.765, 4.144, 6.047], [6.256, 7.944, 6.553], [7.869, 3.582, 9.702], [5.281, 9.307, 16.075], [8.501, 5.274, 7.789], [4.634, 0.915, 11.982], [6.557, 0.323, 5.215], [7.849, 10.387, 6.146], [7.957, 0.231, 14.277], [8.251, 8.924, 11.491], [1.267, 0.123, 5.02], [1.073, 2.706, 9.424], [5.297, 0.058, 7.503], [2.272, 2.344, 8.363], [1.971, 1.234, 7.233], [5.749, 4.013, 6.729], [7.004, 6.656, 5.934], [9.236, 9.76, 10.566], [9.945, 2.252, 24.545], [4.994, 0.61, 20.773], [5.03, 3.864, 20.833], [1.363, 7.414, 19.539], [7.672, 7.454, 21.292], [3.547, 4.001, 24.971], [2.105, 7.499, 23.449], [4.696, 5.749, 24.537], [1.291, 4.002, 19.792], [0.207, 2.202, 19.542], [1.768, 6.771, 17.466], [9.943, 5.751, 24.553], [5.945, 5.75, 22.952], [5.987, 0.499, 24.919], [9.097, 2.252, 20.896], [7.698, 4.056, 21.205], [8.795, 7.502, 24.98], [2.465, 7.581, 21.325], [8.799, 0.508, 24.979], [7.398, 1.605, 15.015], [8.796, 4.0, 24.975], [4.694, 9.247, 24.543], [9.217, 5.745, 20.934], [0.695, 9.244, 22.968], [1.747, 3.861, 17.796], [6.578, 4.112, 19.323], [10.182, 3.976, 21.176], [0.738, 4.003, 24.918], [8.027, 5.938, 19.276], [9.53, 7.435, 13.702], [5.501, 5.869, 19.434], [3.223, 9.248, 23.155], [2.415, 0.476, 21.267], [5.174, 3.17, 18.214], [3.457, 2.502, 17.461], [8.474, 2.252, 23.156], [0.739, 0.501, 24.918], [7.36, 7.501, 23.446], [5.412, 9.099, 19.322], [3.547, 7.499, 24.97], [9.946, 9.251, 24.555], [4.048, 5.714, 21.0], [8.473, 9.253, 23.168], [3.219, 5.75, 23.154], [6.618, 0.316, 19.541], [0.702, 2.25, 22.962], [2.531, 3.963, 21.437], [7.728, 0.515, 21.328], [0.693, 5.754, 22.966], [3.226, 2.248, 23.161], [5.988, 4.006, 24.918], [3.911, 2.266, 21.12], [3.548, 0.497, 24.974], [3.861, 9.244, 20.832], [0.172, 9.402, 19.32], [0.004, 10.115, 16.097], [6.833, 7.384, 17.638], [7.361, 0.502, 23.451], [6.66, 0.589, 17.47], [8.472, 5.752, 23.165], [5.987, 7.496, 24.914], [9.231, 9.257, 20.954], [7.358, 4.003, 23.446], [9.87, 8.412, 15.404], [4.694, 2.25, 24.55], [10.228, 0.501, 21.083], [5.948, 2.256, 22.967], [4.713, 1.412, 15.639], [0.737, 7.502, 24.927], [5.948, 9.246, 22.961], [2.109, 3.999, 23.445], [2.11, 0.498, 23.447], [8.525, 6.064, 17.224], [9.646, 7.559, 17.244], [6.261, 7.758, 15.517], [7.821, 6.509, 15.558], [0.426, 1.599, 13.178], [7.098, 2.601, 11.935], [9.656, 1.962, 16.887], [1.539, 1.036, 17.638], [4.973, 6.488, 15.526], [6.655, 0.027, 13.293], [2.808, 2.331, 19.486], [5.598, 1.668, 13.823], [10.184, 5.166, 16.376], [2.577, 9.225, 19.35], [10.254, 7.523, 20.956], [2.236, 5.92, 14.725], [1.548, 5.274, 16.484], [4.13, 4.997, 14.539], [2.198, 1.867, 11.723], [7.814, 2.264, 16.943], [7.698, 2.181, 19.325], [3.685, 5.888, 12.624], [0.13, 5.661, 19.382], [7.892, 9.223, 19.468], [4.977, 7.533, 21.08], [3.281, 3.943, 15.945], [2.663, 5.727, 19.631], [5.532, 3.702, 13.673], [8.049, 7.196, 12.561], [4.153, 0.596, 17.91], [8.038, 9.385, 15.216], [1.215, 0.459, 19.58], [2.423, 7.535, 13.483], [6.508, 7.538, 19.614], [5.416, 9.285, 12.238], [1.318, 8.41, 14.604]]}, "structure_after_r2SCAN": {"cell_angstrom": [10.5, 10.5, 30.0], "elements": "Si O O O O O O Si O Si O O Si O Si Si O O O O O O O Si O Si Si Si O Si O O Si O Si O O O Si Si O O O O O O Si Si O O O O O O Si Si O O O O O Si Si O O O O Si O Si O Si Hf O O Hf O O Hf Hf Hf O O Hf O O Hf O O O O O O Hf Hf O O Hf O O O O O O O O Hf O O Hf O O Hf Hf O O Hf O O O O O O Hf O Hf O O O Hf O O O Hf Hf Hf Hf O O O O O Hf Hf Nb O Nb O Sc O O O O O O Sc O O O O Nb Sc O Sc O O O O O O O O Sc O O Nb Nb Nb Sc O", "tags": "111010101010111010011001010101100011111010010110000111001101001101000001211112221112221121212212111211121112221221221211222121111212212121212222111111111111111111111111111111111111", "positions_angstrom": [[6.543, 4.126, 12.167], [3.981, 8.733, 13.245], [7.756, 4.293, 17.127], [4.388, 4.452, 5.905], [9.502, 0.507, 13.354], [7.135, 4.186, 5.838], [2.619, 4.411, 10.808], [8.097, 5.47, 6.214], [5.316, 4.263, 11.078], [2.338, 1.19, 5.65], [6.41, 1.416, 9.632], [5.652, 2.505, 7.283], [5.582, 7.191, 9.453], [7.009, 6.33, 9.757], [0.597, 1.181, 16.141], [0.326, 8.301, 8.275], [9.572, 8.71, 9.267], [5.387, 7.601, 7.883], [7.51, 8.94, 6.816], [6.554, 7.878, 13.41], [2.976, 10.024, 10.771], [2.685, 3.723, 7.618], [7.8, 0.941, 7.407], [1.513, 3.234, 10.934], [9.202, 10.196, 5.261], [7.689, 2.102, 10.382], [0.176, 9.542, 5.592], [1.673, 9.093, 10.661], [9.549, 5.746, 5.513], [3.474, 1.057, 10.881], [0.372, 10.026, 11.037], [5.148, 8.707, 5.621], [6.307, 1.23, 8.055], [0.181, 9.492, 7.207], [5.352, 0.332, 16.472], [7.593, 5.282, 12.271], [8.806, 0.905, 10.354], [4.267, 6.297, 9.852], [7.382, 4.965, 8.931], [5.132, 10.328, 5.878], [1.289, 1.83, 14.817], [1.743, 5.409, 5.678], [5.978, 4.854, 8.119], [1.746, 7.838, 11.675], [0.517, 6.892, 7.485], [3.464, 1.75, 9.385], [4.003, 5.249, 11.043], [0.481, 6.482, 5.911], [0.49, 7.967, 5.125], [2.345, 2.781, 5.192], [3.814, 0.568, 5.332], [5.632, 8.463, 10.406], [1.648, 8.486, 9.172], [0.3, 3.32, 11.958], [2.765, 4.144, 6.047], [6.256, 7.944, 6.553], [7.903, 3.574, 9.642], [5.429, 9.373, 15.788], [8.501, 5.274, 7.789], [4.734, 0.957, 11.877], [6.557, 0.323, 5.215], [7.849, 10.387, 6.146], [8.108, 0.245, 14.093], [8.278, 8.987, 11.44], [1.267, 0.123, 5.02], [1.098, 2.729, 9.427], [5.297, 0.058, 7.503], [2.272, 2.344, 8.363], [1.971, 1.234, 7.233], [5.749, 4.013, 6.729], [7.004, 6.656, 5.934], [9.295, 9.788, 10.525], [10.144, 2.302, 24.174], [5.177, 0.661, 20.445], [5.217, 3.935, 20.506], [1.524, 7.463, 19.157], [7.864, 7.502, 20.933], [3.746, 4.051, 24.6], [2.303, 7.549, 23.079], [4.894, 5.799, 24.167], [1.46, 4.033, 19.465], [0.365, 2.247, 19.216], [1.92, 6.789, 17.129], [10.142, 5.801, 24.182], [6.144, 5.8, 22.582], [6.186, 0.549, 24.548], [9.276, 2.302, 20.55], [7.883, 4.103, 20.853], [8.994, 7.552, 24.609], [2.666, 7.61, 20.952], [8.997, 0.558, 24.608], [7.581, 1.649, 14.786], [8.995, 4.05, 24.604], [4.892, 9.297, 24.172], [9.404, 5.786, 20.58], [0.893, 9.294, 22.597], [1.883, 3.852, 17.479], [6.739, 4.169, 18.996], [10.366, 4.019, 20.858], [0.937, 4.053, 24.547], [8.193, 5.97, 18.937], [9.774, 7.525, 13.474], [5.662, 5.922, 19.074], [3.421, 9.298, 22.785], [2.608, 0.515, 20.914], [5.33, 3.196, 17.924], [3.625, 2.517, 17.151], [8.673, 2.302, 22.785], [0.937, 0.551, 24.547], [7.559, 7.551, 23.075], [5.59, 9.151, 18.973], [3.745, 7.549, 24.599], [10.144, 9.301, 24.184], [4.206, 5.782, 20.628], [8.672, 9.303, 22.798], [3.418, 5.8, 22.783], [6.784, 0.365, 19.202], [0.9, 2.3, 22.591], [2.73, 4.018, 21.08], [7.924, 0.566, 20.967], [0.892, 5.804, 22.595], [3.424, 2.298, 22.79], [6.186, 4.056, 24.547], [4.116, 2.331, 20.767], [3.746, 0.547, 24.603], [4.044, 9.292, 20.455], [0.338, 9.465, 18.972], [0.092, 10.194, 15.901], [7.015, 7.448, 17.323], [7.56, 0.552, 23.08], [6.831, 0.635, 17.156], [8.671, 5.802, 22.794], [6.185, 7.546, 24.543], [9.414, 9.305, 20.582], [7.557, 4.053, 23.075], [10.04, 8.464, 15.206], [4.892, 2.3, 24.179], [10.422, 0.546, 20.761], [6.146, 2.306, 22.597], [4.852, 1.479, 15.399], [0.936, 7.552, 24.557], [6.147, 9.296, 22.59], [2.308, 4.049, 23.074], [2.309, 0.548, 23.076], [8.726, 6.065, 16.893], [9.83, 7.573, 17.039], [6.421, 7.815, 15.314], [8.027, 6.578, 15.253], [0.545, 1.626, 13.029], [7.206, 2.606, 11.875], [9.862, 2.091, 16.625], [1.725, 1.05, 17.363], [5.115, 6.56, 15.379], [6.803, 0.075, 13.126], [2.968, 2.371, 19.17], [5.772, 1.732, 13.595], [10.324, 5.186, 16.054], [2.746, 9.256, 18.997], [10.44, 7.566, 20.585], [2.382, 5.928, 14.473], [1.698, 5.268, 16.189], [4.324, 5.074, 14.355], [2.289, 1.911, 11.668], [8.0, 2.321, 16.675], [7.876, 2.238, 18.978], [3.903, 5.972, 12.493], [0.294, 5.676, 19.04], [8.063, 9.276, 19.114], [5.175, 7.586, 20.726], [3.43, 3.981, 15.678], [2.827, 5.764, 19.264], [5.726, 3.786, 13.561], [8.246, 7.199, 12.42], [4.343, 0.629, 17.669], [8.165, 9.398, 15.027], [1.393, 0.508, 19.278], [2.578, 7.602, 13.356], [6.686, 7.586, 19.276], [5.591, 9.301, 12.132], [1.518, 8.473, 14.521]]}, "run_times": ["melt and quench of 2 cells with the learned potential PET-MAD, 64 runs (180 atoms): 2,268 to 5,567 s each on 4 vCPUs (AMD EPYC, Intel Xeon).", "r²SCAN relaxation, 128 runs (180 atoms): 93 to 1,139 s each on 16 vCPUs (AMD EPYC, Intel Xeon).", "HSE06 single point, 4 runs (180 atoms): 490 to 1,133 s each on 16 vCPUs (AMD EPYC, Intel Xeon)."]}